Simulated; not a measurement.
{"formula": "K4OBrCl", "space_group": "Cmcm", "property": "effective masses", "method": {"name": "r²SCAN+rVV10 without spin–orbit coupling or phonons, as the bare bands' conductivity masses, averaged over each edge's carriers at 300 K", "program": "The DFT code and BoltzTraP2 26.3.1"}, "notes": ["A carrier's mass is the harmonic mean over directions.", "The distance to the next band is the least at one k-point, among the states within 0.1 eV of the edge.", "Values are capped at 50 mₑ. A heavier mass is only rough, and the interpolation's noise can make it far too light.", "The remaining notes are on the crystal's structure and ground state.", "The gap in r²SCAN+rVV10 is typically 20 to 30% too narrow, by our tests."], "caution": "Some of these results are doubtful; see the notes after them.", "values": {"electron_mass_mₑ": 0.46, "electron_masses_by_direction_mₑ": {"along c": 0.44, "along a": 0.44, "along b": 0.51}, "electron_density_of_states_mass_mₑ": 0.45, "effective_density_of_conduction_states_at_300_K_per_cm3": 7.6e+18, "conduction_bottom_at": "Γ", "distance_to_the_next_conduction_band_eV": 1.77, "hole_mass_mₑ": 1.8, "hole_masses_by_direction_mₑ": {"along a": 1.2, "along c": 1.2, "along b": "over 50"}, "hole_density_of_states_mass_mₑ": 6.4, "effective_density_of_valence_states_at_300_K_per_cm3": 4e+20, "valence_top_at": "Γ", "distance_to_the_next_valence_band_eV": 0.0}, "structure": {"cell": {"a": 7.157, "b": 16.079, "c": 7.164}, "sites": [["K", "4c", 0, 0.0893, 0.25], ["K", "4c", 0, 0.4044, 0.25], ["K", "8d", 0.25, 0.25, 0], ["O", "4c", 0, 0.2474, 0.25], ["Br", "4c", 0, 0.605, 0.25], ["Cl", "4c", 0, 0.8909, 0.25]], "relaxed_in": "r²SCAN+rVV10", "starting_structure": "a calculated one from the Alexandria database"}, "ground_state": {"method": "r²SCAN+rVV10", "program": "dft", "energy_above_hull_meV_per_atom": 20, "magnetic_order": "none"}, "notes_on_the_results": {"notes": ["Holes, whose edge lies at Γ: 1.18 mₑ along a, 1.19 along c and 250 along b, with a harmonic mean of 1.78. Their density-of-states mass, with all bands and valleys, is 6.38 mₑ. Two bands meet at the edge, to within 5 meV.", "The gap of these bands, 1.28 eV, is well under HSE06's with spin–orbit coupling, 2.20, so their edges may be other states than the real ones, or have other shapes."], "on_the_method": {"known_error": "These bands' gap is far from HSE06's, which our tests don't cover, and a light band's mass can then be off by a factor of two or more."}}, "run_times": {"this_property": ["r²SCAN+rVV10 single point with band energies, 6 runs (14 atoms, 36 k-points): from 11 s (bands at 254 k-points) to 42 s (bands at 320 k-points) on 16 vCPUs, summing to 2.5 min.", "BoltzTraP2, band interpolation and Boltzmann transport (14 atoms, 3 bands, 720 irreducible k-points): 14 s on 4 vCPUs (Intel Xeon).", "Together these used 40 vCPU-minutes."]}}